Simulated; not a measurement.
{"series": "Al0.67Sc0.33N with 4 X on cation sites and 4 Si on cation sites, in a cell of 48 formula units, stress-free", "what_changes": "the element X", "about": "These values are gathered from the members' own records, and the series may have further members that aren't given here. A pair of members is compared in the methods that have both. The methods disagree on it if two put it in opposite orders, each by more than any stated margin, and it's otherwise too close to tell if one is within that margin. Signs are counted likewise. A percentage is null where the mean size is within the margin. Agreement between methods doesn't show that they're right.", "quantities": [{"quantity": "the rock salt phase's energy over the wurtzite phase's, in meV per formula unit", "methods_and_checks": ["DFT, from structures that the learned potential PET-MAD proposed. Each semilocal functional has its own relaxations, and any other method is a single point on those of r²SCAN+rVV10. Rock salt's cations are always quasi-random. The nearest checks against measurements follow, for r²SCAN+rVV10. The dopant's share past which rock salt is lower than wurtzite, against where it first appears in films: 33% off on 4 values (mark 25%). This missed our marks. It's 49% against 35 to 40% in AlScN, 37% against 58% in ZnMgO, and 19% against 30% in AlCrN."], "members": [{"member": "Mg", "r²SCAN+rVV10": 129.2, "r²SCAN": 174.3, "PBEsol": 54.2, "LDA": 29.4, "HSE06": 140.3}, {"member": "Ca", "r²SCAN+rVV10": 174.0, "r²SCAN": 217.9, "PBEsol": 99.4, "LDA": 75.4, "HSE06": 190.5}, {"member": "Zn", "r²SCAN+rVV10": 182.3, "r²SCAN": 228.2, "PBEsol": 108.3, "LDA": 87.2, "HSE06": 195.1}], "agreement": {"margin": 2.0, "all methods": {"on_each_member's_sign": {"agree": 3, "disagree": 0}, "on_each_pair's_order": {"agree": 3, "disagree": 0}}, "r²SCAN against r²SCAN+rVV10": {"on_each_member's_sign": {"agree": 3, "disagree": 0}, "on_each_pair's_order": {"agree": 3, "disagree": 0}, "mean_difference": 45.0, "mean_absolute_difference_as_percent_of_the_mean_size": 27.8, "mean_absolute_difference_in_changes_between_members_as_percent_of_their_mean_size": 3.8}, "PBEsol against r²SCAN+rVV10": {"on_each_member's_sign": {"agree": 3, "disagree": 0}, "on_each_pair's_order": {"agree": 3, "disagree": 0}, "mean_difference": -74.5, "mean_absolute_difference_as_percent_of_the_mean_size": 46.1, "mean_absolute_difference_in_changes_between_members_as_percent_of_their_mean_size": 1.9}, "LDA against r²SCAN+rVV10": {"on_each_member's_sign": {"agree": 3, "disagree": 0}, "on_each_pair's_order": {"agree": 3, "disagree": 0}, "mean_difference": -97.8, "mean_absolute_difference_as_percent_of_the_mean_size": 60.5, "mean_absolute_difference_in_changes_between_members_as_percent_of_their_mean_size": 8.9}, "HSE06 against r²SCAN+rVV10": {"on_each_member's_sign": {"agree": 3, "disagree": 0}, "on_each_pair's_order": {"agree": 3, "disagree": 0}, "mean_difference": 13.5, "mean_absolute_difference_as_percent_of_the_mean_size": 8.3, "mean_absolute_difference_in_changes_between_members_as_percent_of_their_mean_size": 10.2}}}, {"quantity": "the wurtzite phase's gap, in eV", "methods_and_checks": ["DFT, from structures that the learned potential PET-MAD proposed. Each semilocal functional has its own relaxations, and any other method is a single point on those of r²SCAN+rVV10. The gap counts a defect's level. The nearest checks against measurements follow. The HSE06 gap, against AlScN, AlBN, AlYN and ZnMgO films: 12% off on 13 values (mark 10%); the changes are 39% off; 7 of 8 go the right way. This missed our marks."], "members": [{"member": "Mg", "r²SCAN+rVV10": 2.95, "r²SCAN": 2.97, "PBEsol": 2.55, "LDA": 2.51, "HSE06": 3.86}, {"member": "Ca", "r²SCAN+rVV10": 2.54, "r²SCAN": 2.56, "PBEsol": 2.21, "LDA": 2.19, "HSE06": 3.45}, {"member": "Zn", "r²SCAN+rVV10": 2.77, "r²SCAN": 2.79, "PBEsol": 2.4, "LDA": 2.36, "HSE06": 3.72}], "agreement": {"margin": 0.03, "all methods": {"on_each_member's_sign": {"agree": 3, "disagree": 0}, "on_each_pair's_order": {"agree": 3, "disagree": 0}}, "r²SCAN against r²SCAN+rVV10": {"on_each_member's_sign": {"agree": 3, "disagree": 0}, "on_each_pair's_order": {"agree": 3, "disagree": 0}, "mean_difference": 0.02, "mean_absolute_difference_as_percent_of_the_mean_size": 0.7, "mean_absolute_difference_in_changes_between_members_as_percent_of_their_mean_size": 0.0}, "PBEsol against r²SCAN+rVV10": {"on_each_member's_sign": {"agree": 3, "disagree": 0}, "on_each_pair's_order": {"agree": 3, "disagree": 0}, "mean_difference": -0.367, "mean_absolute_difference_as_percent_of_the_mean_size": 13.3, "mean_absolute_difference_in_changes_between_members_as_percent_of_their_mean_size": 17.1}, "LDA against r²SCAN+rVV10": {"on_each_member's_sign": {"agree": 3, "disagree": 0}, "on_each_pair's_order": {"agree": 3, "disagree": 0}, "mean_difference": -0.4, "mean_absolute_difference_as_percent_of_the_mean_size": 14.5, "mean_absolute_difference_in_changes_between_members_as_percent_of_their_mean_size": 22.0}, "HSE06 against r²SCAN+rVV10": {"on_each_member's_sign": {"agree": 3, "disagree": 0}, "on_each_pair's_order": {"agree": 3, "disagree": 0}, "mean_difference": 0.923, "mean_absolute_difference_as_percent_of_the_mean_size": 33.5, "mean_absolute_difference_in_changes_between_members_as_percent_of_their_mean_size": 9.8}}}, {"quantity": "the barrier to uniform reversal by the layered hexagonal structure, in meV per formula unit", "methods_and_checks": ["DFT, from structures that the learned potential PET-MAD proposed. Each semilocal functional has its own relaxations, and any other method is a single point on those of r²SCAN+rVV10. A barrier is its top over the starting state, so it leaves out the larger climb from any lower structure on the way. Barriers have no measured values. The nearest checks against measurements follow, for r²SCAN+rVV10. The steepest slope of a uniform reversal's energy against its polarisation, in stress-free cells, against alloy films' coercive fields: 4.0 times as large on 9 values (mark 50%). This missed our marks. In clamped AlScN it's 6 times. Films switch by nuclei and moving walls. That slope's relative changes, against those of coercive fields: the changes are 39% off; 12 of 14 go the right way. This met our marks."], "members": [{"member": "Mg", "r²SCAN+rVV10": 92.4, "r²SCAN": 102.1, "PBEsol": 61.9, "LDA": 53.9, "HSE06": 91.7}, {"member": "Ca", "r²SCAN+rVV10": 118.8, "r²SCAN": 124.3, "PBEsol": 83.0, "LDA": 75.2, "HSE06": 118.3}, {"member": "Zn", "r²SCAN+rVV10": 116.0, "r²SCAN": 126.3, "PBEsol": 82.5, "LDA": 75.2, "HSE06": 115.0}], "agreement": {"margin": 2.0, "all methods": {"on_each_member's_sign": {"agree": 3, "disagree": 0}, "on_each_pair's_order": {"agree": 2, "disagree": 0, "too_close_to_tell": 1}}, "r²SCAN against r²SCAN+rVV10": {"on_each_member's_sign": {"agree": 3, "disagree": 0}, "on_each_pair's_order": {"agree": 2, "disagree": 0, "too_close_to_tell": 1}, "mean_difference": 8.5, "mean_absolute_difference_as_percent_of_the_mean_size": 7.8, "mean_absolute_difference_in_changes_between_members_as_percent_of_their_mean_size": 18.2}, "PBEsol against r²SCAN+rVV10": {"on_each_member's_sign": {"agree": 3, "disagree": 0}, "on_each_pair's_order": {"agree": 2, "disagree": 0, "too_close_to_tell": 1}, "mean_difference": -33.3, "mean_absolute_difference_as_percent_of_the_mean_size": 30.5, "mean_absolute_difference_in_changes_between_members_as_percent_of_their_mean_size": 20.1}, "LDA against r²SCAN+rVV10": {"on_each_member's_sign": {"agree": 3, "disagree": 0}, "on_each_pair's_order": {"agree": 2, "disagree": 0, "too_close_to_tell": 1}, "mean_difference": -41.0, "mean_absolute_difference_as_percent_of_the_mean_size": 37.6, "mean_absolute_difference_in_changes_between_members_as_percent_of_their_mean_size": 19.3}, "HSE06 against r²SCAN+rVV10": {"on_each_member's_sign": {"agree": 3, "disagree": 0}, "on_each_pair's_order": {"agree": 3, "disagree": 0}, "mean_difference": -0.733, "mean_absolute_difference_as_percent_of_the_mean_size": 0.7, "mean_absolute_difference_in_changes_between_members_as_percent_of_their_mean_size": 1.9}}}, {"quantity": "the barrier on the lowest free path found, in meV per formula unit", "methods_and_checks": ["DFT, from structures that the learned potential PET-MAD proposed. Each semilocal functional has its own relaxations, and any other method is a single point on those of r²SCAN+rVV10. A barrier is its top over the starting state, so it leaves out the larger climb from any lower structure on the way. On a free path the rows of atoms needn't reverse in step, so its barrier depends on the cell's size. The main method is r²SCAN+rVV10. The other methods have only the saddle that is highest in the main one. Barriers have no measured values. The nearest checks against measurements follow, for r²SCAN+rVV10. The steepest slope of a uniform reversal's energy against its polarisation, in stress-free cells, against alloy films' coercive fields: 4.0 times as large on 9 values (mark 50%). This missed our marks. In clamped AlScN it's 6 times. Films switch by nuclei and moving walls. That slope's relative changes, against those of coercive fields: the changes are 39% off; 12 of 14 go the right way. This met our marks."], "members": [{"member": "Mg", "r²SCAN+rVV10": 59.0, "r²SCAN": 55.9, "PBEsol": 57.2, "HSE06": 54.9}, {"member": "Ca", "r²SCAN+rVV10": 59.4, "r²SCAN": 57.5, "PBEsol": 55.9, "LDA": 54.1, "HSE06": 56.5}, {"member": "Zn", "r²SCAN+rVV10": 63.0, "r²SCAN": 60.5, "PBEsol": 58.7, "LDA": 57.2, "HSE06": 59.4}]}, {"quantity": "the polarisation that reverses by the layered hexagonal structure, in μC/cm²", "methods_and_checks": ["DFT, from structures that the learned potential PET-MAD proposed. Each semilocal functional has its own relaxations, and any other method is a single point on those of r²SCAN+rVV10. The nearest checks against measurements follow, for r²SCAN+rVV10. The polarisation, against the remanent one of AlScN, AlBN, AlYN, AlGdN, GaScN and ZnMgO films: 7% off on 15 values (mark 10%); the changes are 37% off; 6 of 6 go the right way. This met our marks."], "members": [{"member": "Mg", "r²SCAN+rVV10": 110.1, "r²SCAN": 111.1, "PBEsol": 108.1, "LDA": 107.8}, {"member": "Ca", "r²SCAN+rVV10": 108.3, "r²SCAN": 109.0, "PBEsol": 106.5, "LDA": 105.6}, {"member": "Zn", "r²SCAN+rVV10": 112.7, "r²SCAN": 113.4, "PBEsol": 111.2, "LDA": 111.5}], "agreement": {"margin": 0.3, "all methods": {"on_each_member's_sign": {"agree": 3, "disagree": 0}, "on_each_pair's_order": {"agree": 3, "disagree": 0}}, "r²SCAN against r²SCAN+rVV10": {"on_each_member's_sign": {"agree": 3, "disagree": 0}, "on_each_pair's_order": {"agree": 3, "disagree": 0}, "mean_difference": 0.8, "mean_absolute_difference_as_percent_of_the_mean_size": 0.7, "mean_absolute_difference_in_changes_between_members_as_percent_of_their_mean_size": 6.8}, "PBEsol against r²SCAN+rVV10": {"on_each_member's_sign": {"agree": 3, "disagree": 0}, "on_each_pair's_order": {"agree": 3, "disagree": 0}, "mean_difference": -1.77, "mean_absolute_difference_as_percent_of_the_mean_size": 1.6, "mean_absolute_difference_in_changes_between_members_as_percent_of_their_mean_size": 11.4}, "LDA against r²SCAN+rVV10": {"on_each_member's_sign": {"agree": 3, "disagree": 0}, "on_each_pair's_order": {"agree": 3, "disagree": 0}, "mean_difference": -2.07, "mean_absolute_difference_as_percent_of_the_mean_size": 1.9, "mean_absolute_difference_in_changes_between_members_as_percent_of_their_mean_size": 34.1}}}]}